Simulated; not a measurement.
{"formula": "ScAs", "space_group": "Fm-3m", "property": "surface energy and work function", "of": {"face": "(1 0 0)", "termination": "ScAs, with ScAs at 2.74 Å beneath it as cut"}, "method": {"name": "r²SCAN on a slab", "program": "dft", "known_error": "In our r²SCAN tests, work functions were 0.2 eV too low on average and up to 0.7 (37 faces of 16 crystals), and five elements' mean surface energies within 21% of measurement; compounds' are untested."}, "notes": ["The surface stress is rough: in our test on one face of a metal, it went from 0.8 to 1.9 N/m with the mesh and the thickness.", "The cut breaks 13.3 Sc–As (2.74 Å) bonds per nm², for the two new faces together.", "The slab is bare and stoichiometric. A learned potential (PET-OMat) chose its cut and starting positions, from which r²SCAN relaxed it. A reconstruction may have been missed, and no other thickness was tried."], "structure": {"cell": {"a": 5.475}, "sites": [["Sc", "4a", 0, 0, 0], ["As", "4b", 0.5, 0.5, 0.5]], "relaxed_in": "r²SCAN", "starting_structure": "a measured one from the Crystallography Open Database", "slab": {"atoms": 12, "thickness_A": 16.4, "surface_cell": {"a": 3.87, "b": 3.87, "gamma": 90.0}}}, "values": {"surface_energy_J_per_m2": 0.74, "work_function_eV": 4.34, "tensile_surface_stress_averaged_over_directions_N_per_m": 1.7, "outer_atoms_move_out_from_slab_middle_A": {"Sc": -0.11, "As": 0.09}}, "ground_state": {"method": "r²SCAN", "program": "dft", "energy_above_hull_meV_per_atom": 0, "magnetic_order": "none"}, "run_times": {"this_property": ["The learned potential PET-OMat, first guess at the structure, which DFT may not use (2 atoms): 7 s on 4 vCPUs (Intel Xeon).", "The learned potential PET-OMat, screening and relaxations of candidate slabs, 3 runs (at most 112 atoms): from 22 s (1 face) to 32 s (7 faces) on 16 vCPUs (AMD EPYC), summing to 78 s.", "r²SCAN relaxation in a fixed cell (12 atoms, 100 k-points, cell with vacuum, 4 steps): 27 s on 4 vCPUs (Intel Xeon Platinum 8488C).", "r²SCAN relaxation in a fixed cell, 4 runs (cell with vacuum): from 19 s (20 atoms, 60 k-points, 4 steps) to 29 s (32 atoms, 35 k-points, 5 steps) on 16 vCPUs (AMD EPYC), summing to 92 s.", "r²SCAN single point, 5 runs (cell with vacuum): from 10 s (12 atoms, 196 k-points) to 28 s (32 atoms, 70 k-points) on 16 vCPUs, summing to 1.7 min.", "r²SCAN single point, 4 runs: from 23 s (2 atoms, 4,704 k-points) to 48 s (4 atoms, 2,380 k-points) on 4 vCPUs, summing to 2.3 min.", "Together these used 84 vCPU-minutes.", "These runs were for 5 cuts of its faces together."]}}